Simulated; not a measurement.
{"material": "amorphous SiO₂/largely crystalline HfO₂ with an oxide layer of 50% Tl and 50% Y", "family": "dipole layers between amorphous silica and largely crystalline hafnia", "design": {"dopant": "Y", "codopant": "Tl", "share": 50}, "added_cations_1e14_per_cm2": {"Tl": 3.63, "Y": 3.63}, "method": "Learned potentials made this structure. NEP89 quenched the two films, and PET-MAD relaxed them, and then, with every mass set to 25 u, melted the middle of the stack at 5000 K, held it at 3200 K for 4.5 ps, cooled it to 1400 K in 9 ps and then to 100 K, and relaxed it. r²SCAN at 500 eV (PAW, Γ point, dipole correction) then relaxed it for up to 12 steps, towards 0.12 eV/Å. Atoms tagged 0 stayed where the potentials put them, and those tagged 2 moved as one body. The undoped stacks' and crystalline oxides' values were calculated beforehand in the DFT code, with the same PAW files. A threshold shift is the vacuum step of a blank, which is the same stack with a layer of HfO₂, less this stack's.", "check_against_measurements": "This method missed its check: for six elements, differences between mean shifts were 0.32 V off, where 0.25 was allowed and predicting no change gives 0.44. That supports a large change's direction, and not its size. The other quantities are unchecked. No measured shift was compared for Tl. Measured with Y alone, in other stacks: −0.14 V for 0.1 nm of its oxide, and −0.22 V for 0.7 nm (Zheng et al., IEEE Transactions on Electron Devices, 2022).", "limits": "There is no silicon channel, gate metal or fixed charge, and the layer was put at the interface by hand. The potentials have no explicit long-range electrostatics. PET-MAD's energies favour large dipoles more than r²SCAN's do, so it probably exaggerates differences between layers. The slab's free faces can set its gap. The melt's height is fixed by an assumed volume for each oxide, which the added thickness mostly repeats.", "note": "This is one small glass. Its step scatters from glass to glass by 0.6 to 1.2 V, depending on the layer, so only the mean of many is a prediction. A state's shares are as the DFT code divides it among the atoms, and another division would give other shares.", "zero_of_the_shifts": "The blank only adds HfO₂ to HfO₂, which should shift nothing, yet its vacuum step lies 0.26 ± 0.05 V from that of the stack with no layer, for an unknown cause. So the zero of these shifts is unsure by about that much, and those from the blank were mostly more negative than the measured ones.", "threshold_shift_of_all_cells_V": {"mean": -0.823, "standard_error": 0.08, "cells": 124, "mean_from_the_stack_with_no_layer": -0.56}, "r2SCAN": {"vacuum_step_hafnia_less_silica_eV": 0.354, "slab_gap_eV": 2.8, "highest_filled_state_shares": {"Si": 0.0, "O": 0.95, "Hf": 0.05, "Y": 0.0, "Tl": 0.0}, "lowest_empty_state_shares": {"Si": 0.02, "O": 0.34, "Hf": 0.02, "Y": 0.03, "Tl": 0.6}, "threshold_shift_V": -1.97, "largest_force_left_eV_per_angstrom": 0.111, "dopants": {"Tl": {"effective_coordination_number": 2.63, "oxygen_bond_angstrom": 2.537, "share_of_its_oxygens_on_Si": 0.58, "share_of_its_oxygens_on_Hf": 0.5}, "Y": {"effective_coordination_number": 4.84, "oxygen_bond_angstrom": 2.236, "share_of_its_oxygens_on_Si": 0.29, "share_of_its_oxygens_on_Hf": 0.76}}, "Si_O_Si_bridges": 45, "oxygens_on_one_Si": 6, "O_O_bonds": 0}, "structure_from_the_learned_potentials": {"cell_angstrom": [10.5, 10.5, 29.0], "elements": "Si O Si O O O O O O Si O O O O Si Si O Si O Si O O O O Si O Si Si O O Si O O Si Si Si O O O Si O Si O O O Si Si Si Si O O O O O O O O O O O Si Si O O Si O O Si O O O O Hf O O O O O O O O O O O Hf Hf Hf O Hf O O O O O Hf Hf O O Hf O Hf O O O Hf O O O O Hf Hf O O Hf O O O O Hf Hf O O Hf Hf O O Hf O O Hf O O O Hf Hf O O O Hf O Hf O Hf O Y O O Tl O O O Tl Y Tl O O Y O Y Tl", "tags": "1110101011001010111000011000011000001001101011011110011011100010000111001111212221121112122211122121222212112221222121112112111221111221122122221111111111111111", "positions_angstrom": [[6.766, 8.831, 10.72], [0.526, 8.962, 13.686], [4.018, 9.826, 11.563], [9.895, 1.526, 6.171], [10.094, 1.251, 10.136], [2.95, 8.216, 5.449], [3.074, 9.175, 12.714], [3.954, 6.67, 8.874], [0.834, 5.952, 20.112], [1.81, 8.175, 13.061], [7.539, 0.433, 5.402], [5.524, 9.154, 5.374], [8.679, 2.739, 14.485], [8.316, 4.594, 7.814], [9.466, 1.952, 13.31], [4.426, 3.384, 8.697], [8.4, 1.268, 12.195], [7.325, 4.291, 9.076], [1.933, 2.292, 10.503], [0.412, 2.685, 6.714], [1.203, 8.597, 7.36], [1.874, 0.763, 8.338], [1.94, 2.366, 6.298], [7.321, 5.477, 10.197], [8.199, 6.15, 11.417], [10.326, 4.081, 6.149], [7.068, 9.426, 5.844], [8.041, 10.284, 8.444], [0.317, 2.795, 8.343], [5.93, 8.042, 9.599], [3.31, 2.458, 11.356], [9.375, 7.399, 7.394], [2.1, 6.208, 6.943], [9.219, 7.242, 5.777], [4.06, 9.236, 6.104], [2.875, 1.327, 7.148], [2.375, 7.094, 14.119], [3.12, 4.274, 8.368], [8.546, 5.795, 5.452], [10.418, 10.081, 14.781], [7.72, 7.75, 11.453], [1.636, 7.568, 6.17], [8.001, 5.524, 12.883], [5.764, 4.244, 8.344], [7.984, 3.035, 10.013], [9.042, 2.207, 10.953], [8.265, 1.59, 6.28], [4.423, 8.193, 9.065], [0.55, 6.841, 10.492], [4.43, 3.05, 10.299], [7.591, 10.032, 9.979], [0.289, 7.352, 5.244], [3.415, 0.221, 6.105], [9.77, 6.025, 11.014], [3.614, 9.115, 10.152], [9.588, 9.929, 8.108], [9.938, 3.035, 12.118], [5.636, 9.454, 11.764], [3.148, 3.353, 12.688], [7.849, 1.303, 7.858], [10.303, 8.498, 8.158], [2.657, 5.803, 8.418], [1.472, 5.951, 9.516], [7.112, 9.356, 7.476], [8.732, 4.411, 6.271], [4.313, 8.902, 7.655], [8.168, 8.371, 5.243], [0.964, 1.716, 9.353], [3.854, 0.924, 11.68], [0.013, 8.14, 9.703], [4.19, 2.051, 7.794], [7.878, 3.098, 5.778], [4.228, 9.826, 18.215], [2.338, 8.779, 18.177], [2.165, 6.186, 17.751], [1.403, 3.316, 18.64], [0.76, 4.246, 23.756], [4.386, 2.994, 18.812], [4.261, 4.247, 23.756], [0.761, 9.496, 23.757], [9.513, 1.837, 21.747], [4.29, 0.672, 20.029], [2.712, 0.733, 17.896], [7.761, 9.495, 23.756], [5.891, 7.129, 16.244], [4.694, 4.06, 17.096], [5.949, 7.075, 19.654], [4.262, 9.495, 23.756], [2.444, 7.194, 19.651], [6.012, 9.812, 21.937], [6.01, 1.839, 21.747], [9.512, 9.812, 21.936], [9.272, 0.599, 17.922], [4.318, 8.672, 16.471], [0.714, 4.758, 17.544], [2.51, 8.345, 23.327], [4.258, 7.055, 23.694], [9.519, 8.645, 18.151], [9.512, 3.096, 23.329], [7.77, 8.317, 20.046], [4.262, 5.68, 22.226], [7.764, 4.246, 23.757], [7.764, 7.054, 23.697], [4.263, 1.805, 23.704], [9.623, 7.28, 19.697], [2.511, 4.564, 21.938], [6.483, 8.232, 17.874], [5.833, 5.65, 18.002], [9.512, 4.56, 21.934], [6.012, 3.095, 23.33], [9.512, 8.344, 23.328], [7.536, 0.551, 20.113], [0.762, 7.054, 23.701], [4.263, 0.433, 22.231], [2.506, 7.091, 21.743], [4.193, 6.002, 20.133], [0.762, 1.805, 23.702], [4.393, 5.791, 15.692], [0.591, 9.991, 18.398], [7.859, 4.93, 18.045], [2.513, 1.843, 21.749], [6.092, 0.448, 17.962], [7.816, 9.714, 18.62], [2.512, 3.097, 23.331], [3.048, 3.523, 16.082], [9.259, 3.796, 16.898], [2.539, 1.964, 19.513], [6.013, 4.563, 21.939], [6.012, 7.088, 21.745], [6.031, 1.817, 19.593], [7.72, 5.782, 19.935], [4.386, 8.435, 19.604], [1.423, 7.346, 11.737], [7.763, 0.43, 22.229], [0.761, 5.682, 22.227], [7.254, 3.073, 18.567], [6.08, 3.121, 16.109], [7.762, 1.804, 23.699], [0.763, 0.432, 22.23], [1.005, 0.678, 19.966], [7.764, 5.679, 22.227], [9.515, 7.088, 21.745], [6.012, 8.345, 23.327], [2.513, 9.816, 21.94], [2.669, 4.795, 14.416], [8.863, 10.2, 15.142], [0.734, 8.497, 19.928], [6.033, 3.028, 13.581], [0.172, 1.037, 13.935], [9.669, 5.913, 18.153], [7.604, 5.88, 16.168], [6.534, 10.175, 14.4], [2.361, 7.8, 16.253], [5.356, 6.539, 12.949], [0.894, 9.795, 16.082], [0.693, 5.109, 15.444], [8.117, 1.94, 16.677], [6.359, 7.89, 14.524], [9.03, 4.949, 14.846], [3.016, 1.141, 15.338]]}, "structure_after_r2SCAN": {"cell_angstrom": [10.5, 10.5, 29.0], "elements": "Si O Si O O O O O O Si O O O O Si Si O Si O Si O O O O Si O Si Si O O Si O O Si Si Si O O O Si O Si O O O Si Si Si Si O O O O O O O O O O O Si Si O O Si O O Si O O O O Hf O O O O O O O O O O O Hf Hf Hf O Hf O O O O O Hf Hf O O Hf O Hf O O O Hf O O O O Hf Hf O O Hf O O O O Hf Hf O O Hf Hf O O Hf O O Hf O O O Hf Hf O O O Hf O Hf O Hf O Y O O Tl O O O Tl Y Tl O O Y O Y Tl", "tags": "1110101011001010111000011000011000001001101011011110011011100010000111001111212221121112122211122121222212112221222121112112111221111221122122221111111111111111", "positions_angstrom": [[6.784, 8.82, 10.706], [0.5, 8.899, 13.41], [4.044, 9.81, 11.537], [9.895, 1.526, 6.171], [10.072, 1.227, 10.088], [2.95, 8.216, 5.449], [3.096, 9.165, 12.676], [3.954, 6.67, 8.874], [0.846, 5.839, 19.774], [1.835, 8.134, 12.904], [7.539, 0.433, 5.402], [5.524, 9.154, 5.374], [8.609, 2.619, 14.386], [8.316, 4.594, 7.814], [9.414, 1.846, 13.23], [4.426, 3.384, 8.697], [8.364, 1.193, 12.091], [7.318, 4.29, 9.062], [1.921, 2.27, 10.489], [0.412, 2.685, 6.714], [1.203, 8.597, 7.36], [1.874, 0.763, 8.338], [1.94, 2.366, 6.298], [7.355, 5.505, 10.133], [8.211, 6.15, 11.378], [10.326, 4.081, 6.149], [7.068, 9.426, 5.844], [8.041, 10.284, 8.444], [0.317, 2.795, 8.343], [5.949, 8.036, 9.578], [3.308, 2.422, 11.32], [9.375, 7.399, 7.394], [2.1, 6.208, 6.943], [9.219, 7.242, 5.777], [4.06, 9.236, 6.104], [2.875, 1.327, 7.148], [2.328, 7.019, 13.942], [3.12, 4.274, 8.368], [8.546, 5.795, 5.452], [10.401, 9.952, 14.566], [7.763, 7.75, 11.403], [1.636, 7.568, 6.17], [7.946, 5.47, 12.795], [5.764, 4.244, 8.344], [7.95, 3.023, 9.98], [9.006, 2.175, 10.9], [8.265, 1.59, 6.28], [4.439, 8.187, 9.062], [0.552, 6.812, 10.438], [4.429, 3.042, 10.283], [7.591, 10.032, 9.967], [0.289, 7.352, 5.244], [3.415, 0.221, 6.105], [9.802, 6.018, 11.048], [3.63, 9.114, 10.126], [9.588, 9.929, 8.108], [9.885, 2.984, 12.076], [5.653, 9.448, 11.73], [3.127, 3.309, 12.636], [7.849, 1.303, 7.858], [10.303, 8.498, 8.158], [2.657, 5.803, 8.418], [1.406, 5.894, 9.434], [7.112, 9.356, 7.476], [8.732, 4.411, 6.271], [4.313, 8.902, 7.655], [8.168, 8.371, 5.243], [0.952, 1.705, 9.345], [3.874, 0.903, 11.619], [-0.02, 8.121, 9.692], [4.19, 2.051, 7.794], [7.878, 3.098, 5.778], [4.246, 9.771, 17.967], [2.379, 8.713, 17.94], [2.247, 6.091, 17.505], [1.401, 3.229, 18.438], [0.772, 4.142, 23.472], [4.376, 2.92, 18.605], [4.273, 4.142, 23.472], [0.773, 9.391, 23.473], [9.525, 1.732, 21.463], [4.303, 0.57, 19.747], [2.727, 0.666, 17.621], [7.773, 9.39, 23.472], [5.893, 7.062, 16.003], [4.633, 4.037, 16.934], [5.958, 7.012, 19.395], [4.274, 9.39, 23.473], [2.475, 7.113, 19.389], [6.024, 9.708, 21.653], [6.022, 1.734, 21.463], [9.524, 9.707, 21.652], [9.292, 0.516, 17.639], [4.354, 8.628, 16.211], [0.721, 4.725, 17.421], [2.522, 8.24, 23.044], [4.27, 6.95, 23.41], [9.524, 8.571, 17.89], [9.524, 2.991, 23.045], [7.775, 8.246, 19.781], [4.274, 5.575, 21.942], [7.775, 4.141, 23.473], [7.776, 6.949, 23.413], [4.275, 1.7, 23.42], [9.624, 7.212, 19.432], [2.523, 4.459, 21.654], [6.503, 8.172, 17.602], [5.827, 5.604, 17.752], [9.524, 4.455, 21.65], [6.024, 2.99, 23.046], [9.524, 8.239, 23.044], [7.537, 0.47, 19.827], [0.773, 6.949, 23.417], [4.275, 0.328, 21.947], [2.518, 6.986, 21.459], [4.206, 5.919, 19.842], [0.774, 1.7, 23.419], [4.369, 5.76, 15.46], [0.599, 9.891, 18.14], [7.845, 4.868, 17.807], [2.525, 1.738, 21.465], [6.122, 0.405, 17.67], [7.825, 9.631, 18.353], [2.523, 2.992, 23.048], [2.992, 3.485, 15.942], [9.256, 3.721, 16.727], [2.541, 1.873, 19.271], [6.025, 4.458, 21.655], [6.024, 6.983, 21.461], [6.03, 1.74, 19.352], [7.727, 5.712, 19.674], [4.415, 8.365, 19.336], [1.579, 7.326, 11.542], [7.775, 0.325, 21.946], [0.773, 5.577, 21.943], [7.246, 3.02, 18.378], [6.017, 3.102, 15.955], [7.773, 1.699, 23.415], [0.775, 0.328, 21.946], [1.012, 0.585, 19.685], [7.776, 5.574, 21.944], [9.527, 6.983, 21.461], [6.023, 8.24, 23.043], [2.524, 9.711, 21.656], [2.618, 4.744, 14.286], [8.84, 9.999, 14.861], [0.75, 8.404, 19.656], [5.992, 2.856, 13.49], [0.152, 0.958, 13.808], [9.634, 5.891, 17.869], [7.593, 5.812, 15.922], [6.48, 10.082, 14.342], [2.417, 7.721, 16.042], [5.376, 6.29, 12.813], [0.895, 9.646, 15.841], [0.675, 5.062, 15.308], [8.059, 1.878, 16.541], [6.318, 7.814, 14.258], [9.053, 4.849, 14.702], [2.972, 1.127, 15.16]]}, "run_times": ["melt and quench of 2 cells with the learned potential PET-MAD, 64 runs (160 atoms): 2,143 to 5,660 s each on 4 vCPUs (AMD EPYC, Intel Xeon).", "r²SCAN relaxation, 124 runs (160 atoms): 97 to 1,588 s each on 16 vCPUs (AMD EPYC, Intel Xeon).", "HSE06 single point, 4 runs (160 atoms): 531 to 1,010 s each on 16 vCPUs (AMD EPYC, Intel Xeon)."]}